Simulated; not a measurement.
{"formula": "Na3Co(AsO4)(BO3)", "space_group": "P2_1/m", "property": "electric field gradients and quadrupole couplings", "method": {"name": "r²SCAN+U (U = 2.3 eV on Co)", "program": "dft", "known_error": "In our tests on 74 crystals, none a known magnet or with a U, 83 quadrupole couplings lay typically 10% from the measured ones, but small ones can be far off, and in four salts with nearly degenerate d orbitals Fe's Mössbauer splittings were mostly 1.6 to 3 times too large."}, "notes": ["The gradients are for atoms at rest. Vzz is the tensor's principal value of largest size. A coupling is the size of eQVzz/h, for the isotope's tabulated quadrupole moment Q (Stone, IAEA, INDC(NDS)-0833, 2021). A site's number counts its element's sites in the structure's order.", "The remaining notes are on the crystal's structure and ground state.", "In a compound of low-spin Fe, Co or Ni without moments, the gap in r²SCAN+U can be too wide as well as too narrow."], "caution": "Some of these results are doubtful; see the notes after them.", "values": {"sites": {"Na1": {"Vzz_1e21_V_per_m2": 1.56, "asymmetry": 0.73, "isotope": "23Na", "quadrupole_coupling_size_MHz": 3.94, "highest_NQR_line_MHz": 2.14}, "Na2": {"Vzz_1e21_V_per_m2": 1.54, "asymmetry": 0.84, "isotope": "23Na", "quadrupole_coupling_size_MHz": 3.88, "highest_NQR_line_MHz": 2.15}, "Co": {"Vzz_1e21_V_per_m2": 3.27, "asymmetry": 0.93, "isotope": "59Co", "quadrupole_coupling_size_MHz": 33.2, "highest_NQR_line_MHz": 6.45}, "B": {"Vzz_1e21_V_per_m2": 2.54, "asymmetry": 0.38, "isotope": "11B", "quadrupole_coupling_size_MHz": 2.5, "highest_NQR_line_MHz": 1.28}, "As": {"Vzz_1e21_V_per_m2": -1.47, "asymmetry": 0.45, "Vzz_axis": "at 26° to its shortest bond (to O)", "isotope": "75As", "quadrupole_coupling_size_MHz": 11.0, "highest_NQR_line_MHz": 5.7}, "O1": {"Vzz_1e21_V_per_m2": 14.3, "asymmetry": 0.13, "isotope": "17O", "quadrupole_coupling_size_MHz": 8.86, "highest_NQR_line_MHz": 2.65}, "O2": {"Vzz_1e21_V_per_m2": 7.11, "asymmetry": 0.89, "isotope": "17O", "quadrupole_coupling_size_MHz": 4.4, "highest_NQR_line_MHz": 1.18}, "O3": {"Vzz_1e21_V_per_m2": 12.9, "asymmetry": 0.49, "isotope": "17O", "quadrupole_coupling_size_MHz": 7.99, "highest_NQR_line_MHz": 2.3}, "O4": {"Vzz_1e21_V_per_m2": -4.45, "asymmetry": 0.78, "isotope": "17O", "quadrupole_coupling_size_MHz": 2.76, "highest_NQR_line_MHz": 0.755}, "O5": {"Vzz_1e21_V_per_m2": -6.27, "asymmetry": 0.91, "isotope": "17O", "quadrupole_coupling_size_MHz": 3.88, "highest_NQR_line_MHz": 1.04}, "O6": {"Vzz_1e21_V_per_m2": 13.1, "asymmetry": 0.42, "isotope": "17O", "quadrupole_coupling_size_MHz": 8.12, "highest_NQR_line_MHz": 2.36}}}, "structure": {"cell": {"a": 5.215, "b": 6.427, "c": 8.952, "beta": 92.42}, "sites": [["Na", "2e", 0.232, 0.25, 0.074], ["Na", "4f", 0.2466, -0.004, 0.7493], ["Co", "2e", 0.7834, 0.25, 0.673], ["B", "2e", 0.721, 0.25, 0.9297], ["As", "2e", 0.2835, 0.25, 0.4271], ["O", "2e", 0.1196, 0.25, 0.5831], ["O", "2e", 0.5288, 0.25, 0.8172], ["O", "2e", 0.6037, 0.25, 0.4721], ["O", "2e", 0.6863, 0.25, 0.0763], ["O", "2e", 0.9582, 0.25, 0.8632], ["O", "4f", 0.2085, 0.0501, 0.309]], "relaxed_in": "r²SCAN+U (U = 2.3 eV on Co)", "starting_structure": "a calculated one from the Alexandria database"}, "ground_state": {"method": "r²SCAN+U", "program": "dft", "energy_above_hull_meV_per_atom": 50, "magnetic_order": "none"}, "notes_on_the_results": {"notes": ["By Löwdin's projections, As's p orbital along the axis of Vzz holds 0.68 electrons, and the two across it 0.67 each on average. These counts move charge from anions to cations, so they compare only between sites with like neighbours, and to about 0.03 electron. In our tests an imbalance of under 0.2 electron followed the gradient poorly.", "Where the asymmetry is near 1, Vzz's sign and axis say little."]}, "run_times": {"this_property": ["r²SCAN+U single point with electric field gradients (26 atoms, 120 k-points): 22 s on 16 vCPUs (Intel Xeon).", "r²SCAN+U single point (26 atoms, 120 k-points): 25 s on 16 vCPUs (Intel Xeon).", "Together these used 13 vCPU-minutes."]}}